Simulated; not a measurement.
{"film": "amorphous Sc₂O₃", "guest": "Ta", "charge": "+5", "method": "Plane-wave PAW DFT in our DFT code, at Γ, in fixed periodic cells with one added atom of the guest. Many starts were proposed by a learned potential, and r²SCAN found every structure here, with a cutoff of 330 eV, coarse grids and a held total spin. Energies are single points at those structures, with a free spin and the program's search for lower electronic states, in r²SCAN, r²SCAN+rVV10 and PBEsol at 570 eV, and in HSE06 and DD-PBE0 at 510 eV. (The cutoffs are smooth, and the program's warnings quote their upper ends, 10% higher.) Another method may prefer another site, spin or path than r²SCAN's. DD-PBE0 is PBE0 with 1/ε∞ of exact exchange, here 0.23. A full shell with a wide gap was tested for a magnetic state only in r²SCAN. There is no spin–orbit coupling, and no thermal or zero-point term. A cell's highest filled and lowest empty Kohn–Sham levels are given where they lie at the guest, shifted for its images, which can put them outside the gap.", "cells": "The film is modelled by 6 periodic cells, with no surface, which were chosen from 11 for a low energy and a wide gap. First the learned potential PET-MAD-S 1.6 quenched them from the melt at a median rate of about 300 K/ps, with springs to keep hot anions from pairing. r²SCAN, in an earlier build of our DFT code, then aged each by keeping whichever of over 100 local disturbances lowered it, and r²SCAN+rVV10 relaxed it to zero stress. This record uses 1 of them. Cell 2 is left out, as its film partly crystallised during the searches.", "check_against_measurements": "This film and charge haven't been checked. In the method's main check, which it missed, singly charged ions' barriers in SiO₂ and As₂Se₃ were about a quarter too low. Six looser comparisons were from 56% too low to 31% too high, and four disputed or doubtful measurements were missed by factors of 2 to 9.", "known_errors": "Cells' barriers scatter by a median 21% of their mean. A missed chain leaves a barrier too high, and a missed site too low. Searched twice as hard from another seed, 11 barriers under 2.8 eV moved by a mean of 7% (37% at worst). Higher ones are usually too high: 11 moved by a mean of 12% (39% at worst), mostly downwards. The RPA, at r²SCAN's structures, differed from 113 full shells' barriers by a mean of 4%, and VASP's r²SCAN from 14 barriers by 1%. In cells four times as large, 9 barriers at charge +1 moved by a mean of 1.4%, and 3 other saddles weren't found again. Real films have rarer and deeper traps, and other defects, than a few small cells do.", "film_alone": {"atoms_in_a_cell": {"O": 63, "Sc": 42}, "density_g_per_cm3": 3.89, "r²SCAN_permittivity_at_Γ_as_a_median_of_three_cells": {"static": 20.17, "optical": 4.29}, "gap_at_Γ_eV": {"r²SCAN": 4.3, "r²SCAN+rVV10": 4.28, "PBEsol": 3.77, "HSE06": 5.52, "DD-PBE0": 6.09}}, "definitions": "A cell's barrier is the highest top on the lowest chain of hops found that takes the guest from its lowest site to a site at least 10 Å away, and counts from the lowest site. The search, in r²SCAN, pulled the guest from the low sites in many directions, ran elastic bands between some of them, converged the saddles that mattered, and relaxed to both sides of each. The other methods were run only at the first site and r²SCAN's one or two highest tops, so they can miss their own highest. It's that atom's own barrier, with no field and no other defect. The charge is the whole cell's, and the barrier has no correction for its images. The film's strain energy is that of its atoms as they stand, with the guest taken away, over the untouched film. Its lasting change compares the last site with the first, each emptied and relaxed. Two of the film's atoms count as bonded up to 0.33 Å over their covalent radii's sum, unless both are Si, Ge, B or P and they share two or more N, O or C neighbours. A bond is listed as broken or made only if their distance also changes by over 0.5 Å, and a metal's contacts with metals, Si or Ge aren't listed.", "this_charge's_mean_energy_over_the_stablest_at_mid-gap_eV": {"r²SCAN": 0.0, "HSE06": 0.0}, "methods_spread_percent_of_r²SCAN's": 10, "doubts": ["Some of these results are doubtful; see the notes after them."], "notes_on_the_results": {"doubts": ["The search in cell 1 was still finding lower chains or sites near its end."]}, "run_times": ["further relaxations at one charge, in r²SCAN at the searches' cutoff, in our DFT code (106 atoms): 75 s on one H100.", "a stretch of the search for hops, in r²SCAN at the searches' cutoff, in our DFT code, 3 runs (106 atoms): 373 to 1,415 s each on one H100.", "searches for saddles and their ends with a learned potential, and not DFT, 2 runs (106 atoms): 540 to 917 s each on one shared H100.", "saddles from proposed paths, in r²SCAN at the searches' cutoff, in our DFT code (106 atoms): 163 s on one H100.", "bands that could complete a lower chain, in r²SCAN at the searches' cutoff, in our DFT code, 2 runs (106 atoms): 35 to 38 s each on one H100.", "single points in r²SCAN, with the search for lower states, in our DFT code, 4 runs (105 to 106 atoms): 196 to 596 s each on 8 vCPUs (AMD EPYC 9755).", "single points in r²SCAN, then r²SCAN+rVV10, then PBEsol, with the search for lower states, in our DFT code, 2 runs (106 atoms): 132 to 186 s each on 8 vCPUs (AMD EPYC 9755).", "single points in HSE06, then DD-PBE0, with the search for lower states, in our DFT code, 2 runs (106 atoms): 16 to 17 s each on one H100.", "relaxations of the film with the guest taken out, in r²SCAN at the searches' cutoff, in our DFT code (105 atoms): 567 s on 4 vCPUs (AMD EPYC 9755).", "single point with r²SCAN, then the RPA, in our DFT code, 2 runs (106 atoms): 37 to 42 s each on one H100."]}